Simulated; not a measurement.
{"formula": "Bi2Se3", "space_group": "R-3m", "property": "relaxed structure and ground state", "method": {"name": "r²SCAN", "program": "VASP 6.6.1", "in_general": "The crystal is relaxed with density functional theory in VASP, a plane-wave PAW code, using r²SCAN, a meta-GGA functional, with spin. DFT starts from a learned potential's guess (PET-MAD or PET-OMat) where that lies near the starting structure, and from the starting structure too where the guess goes far. A few collinear magnetic orders are tried wherever a moment survives, and the relaxation keeps the starting symmetry unless such an order lowers it. All this is at 0 K, for perfectly ordered crystals, without zero-point energy, spin–orbit coupling, a Hubbard U or long-range dispersion forces. VASP gives the energies, forces and stresses, and our own optimiser moves the atoms and the cell, with the stress corrected for the finite cutoff.", "caveats": ["Spin–orbit coupling, which is left out, may narrow or close this gap. In our tests on 266 insulators with bismuth, pooled over methods from PBE and r²SCAN to hybrids and G₀W₀, it took 0.45 eV off the gap in the median, and up to 1.7."]}, "values": {"volume_Å3_per_atom": 30.26, "density_g_per_cm3": 7.19, "formation_energy_eV_per_atom": -0.429, "cohesive_energy_eV_per_atom": 2.86, "band_gap_eV": 0.82, "least_direct_gap_eV": 0.82, "magnetic_order": "none"}, "structure": {"cell": {"a": 4.164, "c": 30.222}, "sites": [["Bi", "6c", 0, 0, 0.3976], ["Se", "3a", 0, 0, 0], ["Se", "6c", 0, 0, 0.2178]], "relaxed_in": "r²SCAN", "starting_structure": "a measured one from the Crystallography Open Database", "before_relaxation": {"space_group": "R-3m", "cell": {"a": 4.143, "c": 28.636}, "sites": [["Bi", "6c", 0, 0, 0.4008], ["Se", "3a", 0, 0, 0], ["Se", "6c", 0, 0, 0.2117]]}}, "measured": ["Measured at an unlisted temperature: a = 4.143 Å and c = 28.636 Å (Nakajima, Journal of Physics and Chemistry of Solids, 1963; COD 9011965). The relaxed volume is 6.6% larger. In the measured cell, the relaxed fractional coordinates put every atom within 0.18 Å of its measured place."], "notes_on_the_results": {"notes": ["Relaxed Bi₂Se₃: space group R-3m, 5 atoms in the primitive cell, 30.26 Å³ per atom, 7.19 g/cm³", "Neighbours: Bi has 6 Se (3 at 2.86 and 3 at 3.09 Å) [BiSe₆ octahedron, angles 85 to 93°]. Se1 has 6 Bi at 3.09 Å. Se2 has 3 Bi at 2.86 Å.", "The strongest bonds, judged by their lengths, form layers, and the shortest contact between those is Se–Se at 3.92 Å.", "Formation energy: −0.429 eV per atom, from rhombohedral Bi (space group R-3m) and trigonal Se (space group P3_121).", "Cohesive energy: 2.86 eV per atom, from free atoms. The elements' own are Bi 2.27, Se 2.53. These all leave out spin–orbit coupling, which usually lowers a free atom's energy more than a bound one's, and so would probably lower the crystal's cohesive energy by up to about 0.44 eV per atom.", "Magnetism: no moments survive from a start with parallel spins.", "Band gap (r²SCAN): 0.82 eV, direct, at Γ. Spin–orbit coupling, which is left out, may narrow or close this gap. In our tests on 266 insulators with bismuth, pooled over methods from PBE and r²SCAN to hybrids and G₀W₀, it took 0.45 eV off the gap in the median, and up to 1.7."]}, "run_times": {"this_calculation": ["VASP, r²SCAN single point (5 atoms, 49 k-points, spin-polarised, light settings): 46 s on 4 vCPUs (AMD EPYC).", "The learned potential PET-OMat, finite-difference Hessian to precondition DFT's relaxation, 2 runs (5 atoms): 8 s each on 4 vCPUs.", "VASP, r²SCAN relaxation, 2 runs (5 atoms): 2.8 min (144 k-points, 3 steps) and 3.8 min (100 k-points, 4 steps) on 4 vCPUs (AMD EPYC).", "VASP, r²SCAN single point with band energies (5 atoms, 144 k-points, bands at 91 k-points): 3.5 min on 4 vCPUs (AMD EPYC).", "Together these used 44 vCPU-minutes."]}}